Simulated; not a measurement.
{"material": "amorphous Sr₀.₆Sm₀.₄O₁.₂ on GaN", "family": "amorphous insulators on GaN and silicon carbide", "design": {"channel": "GaN", "host": "Sr", "guest": "Sm", "share": 0.4, "nitrogen": 0}, "what": "one cell of amorphous Sr₀.₆Sm₀.₄O₁.₂", "formula": "Sm18Sr27O54", "method": "Quenched from the melt with the learned potential PET-MAD, which also gave the vibrations, and relaxed with its cell in r²SCAN (our DFT code). The gap with vibrations is from one snapshot, so its difference from the gap at rest is noisy. A gap is at Γ. It passes over one filled level for every 20 anions, and up to as many empty ones that are spread over fewer than ten atoms. The optical permittivity is from r²SCAN in VASP.", "check_against_measurements": {"summary": "Barriers for holes were compared with 18 photoemission values from three groups, mostly of simple oxides on GaN. A change of insulator within one group's values was 0.63 eV off, against 1.03 eV for predicting no change, but among the metal oxides alone it was hardly better than predicting no change. Barriers for electrons failed the same check (1.6 eV off, no better than no change), and oxynitrides, the interface's own dipole and the other properties are unchecked.", "properties": {"barrier for holes": {"bar": "missed, with an error in a change of 0.63 eV, where 0.5 was allowed and predicting no change gives 1.03", "least_change_taken_as_resolved": "0.65 eV"}}, "failed": {"barrier for electrons": "an error in a change of 1.63 eV, against a bar of 0.50 and 1.60 for predicting no change"}}, "known_limit": "Against 12 measured cases on GaN and SiC, ten of this method's conduction edges were within about 0.8 eV, as often high as low. MgO's was about 3 eV too low, and that of an oxide of Al and Ti 1.5 eV too high. So a change in the barrier for electrons between insulators was no better than predicting none. Where our DFT code holds a lanthanide's 4f shell in the core, it uses pslibrary's PAW files with an added f projector. That projector was set by agreement with VASP, so a repeat in VASP isn't wholly independent.", "caveats": ["The learned potential treated Sm as Y. DFT has Sm with its 4f shell in the core, so the edges leave out any 4f levels.", "By our own rule, a cell is partly crystallised if its cations' strongest Bragg peak is over half a perfect crystal's. Glassy ones have 0.15 to 0.4 of it, and some lie between.", "The hybrid's gaps of these glasses can miss those of real films by about 2 eV either way. Silica's is 9.9 eV against a measured 8.9 (Afanas'ev and Stesmans, 2000), and MgO's barriers on GaN are 2.3 eV for holes and 0.1 for electrons, against a measured 1.2 and 2.8 (Supardan and colleagues, 2019)."], "quench_ps": 13.8, "partly_crystallised": false, "density_g_cm3": 5.003, "optical_permittivity_zz": 3.372, "gap_ev": {"r2scan": 2.839, "hse06": 3.747, "dielectric_dependent_pbe0": 4.853, "dielectric_dependent_pbe0_with_vibrations": 4.651}, "cations": {"Sm": {"anions_around": 5.333, "median_bond_angstrom": 2.327}, "Sr": {"anions_around": 5.185, "median_bond_angstrom": 2.519}}, "largest_force_left_ev_angstrom": 0.042, "structure_from_learned_potential": {"lattice_angstrom": [[12.385, 0.0, 0.0], [0.0, 12.385, 0.0], [0.0, 0.0, 12.385]], "sites_fractional": [["O", 0.3187, 0.9319, 0.9186], ["Sm", 0.0306, 0.3021, 0.4244], ["Sm", 0.925, 0.8044, 0.62], ["O", 0.6889, 0.4618, 0.6265], ["O", 0.5819, 0.5022, 0.859], ["Sr", 0.7859, 0.2982, 0.6655], ["O", 0.2862, 0.2805, 0.7612], ["Sm", 0.6099, 0.0365, 0.0052], ["Sr", 0.2489, 0.1289, 0.3022], ["O", 0.6624, 0.5578, 0.0994], ["Sr", 0.5539, 0.5449, 0.2932], ["O", 0.3249, 0.0237, 0.6989], ["Sr", 0.5714, 0.105, 0.6421], ["O", 0.5343, 0.0611, 0.8473], ["O", 0.8699, 0.6315, 0.8235], ["Sm", 0.2848, 0.4024, 0.3512], ["O", 0.9272, 0.7228, 0.2749], ["O", 0.7141, 0.6229, 0.3568], ["Sr", 0.0642, 0.6242, 0.4093], ["O", 0.1902, 0.5308, 0.2752], ["Sr", 0.596, 0.7547, 0.0226], ["Sm", 0.8046, 0.7632, 0.3971], ["O", 0.4122, 0.447, 0.1733], ["O", 0.1444, 0.2966, 0.2758], ["Sr", 0.0773, 0.797, 0.1764], ["O", 0.0588, 0.791, 0.9858], ["O", 0.1318, 0.9715, 0.2535], ["O", 0.8649, 0.3463, 0.8225], ["Sr", 0.9711, 0.5184, 0.6743], ["Sr", 0.7048, 0.9197, 0.7612], ["Sm", 0.2914, 0.8659, 0.3461], ["Sr", 0.3076, 0.1212, 0.8754], ["O", 0.5387, 0.9175, 0.1102], ["O", 0.9547, 0.4374, 0.3179], ["O", 0.3916, 0.8196, 0.4784], ["O", 0.5619, 0.7786, 0.8342], ["O", 0.102, 0.3055, 0.0348], ["Sm", 0.2525, 0.8988, 0.5955], ["O", 0.9074, 0.6498, 0.5306], ["O", 0.3112, 0.7822, 0.7197], ["O", 0.1208, 0.4556, 0.8008], ["Sr", 0.0347, 0.2875, 0.8592], ["Sm", 0.5234, 0.4861, 0.0231], ["O", 0.1477, 0.5571, 0.575], ["Sr", 0.6901, 0.6345, 0.7179], ["Sr", 0.3019, 0.1765, 0.5847], ["Sm", 0.0634, 0.9708, 0.43], ["O", 0.1588, 0.8029, 0.445], ["Sr", 0.3226, 0.6502, 0.5477], ["Sr", 0.0543, 0.5978, 0.93], ["O", 0.0783, 0.9241, 0.6316], ["Sm", 0.4354, 0.9037, 0.7884], ["O", 0.278, 0.7667, 0.1999], ["O", 0.622, 0.405, 0.4037], ["Sr", 0.7946, 0.0501, 0.4687], ["Sr", 0.1466, 0.8914, 0.8466], ["O", 0.9431, 0.5087, 0.06], ["O", 0.3852, 0.487, 0.6827], ["O", 0.7685, 0.0969, 0.6573], ["O", 0.393, 0.2603, 0.3135], ["Sr", 0.1058, 0.1238, 0.0796], ["Sm", 0.3032, 0.599, 0.1478], ["O", 0.1852, 0.5309, 0.0494], ["Sr", 0.7927, 0.4819, 0.9312], ["O", 0.2335, 0.0252, 0.4672], ["Sm", 0.5264, 0.4758, 0.558], ["O", 0.2011, 0.325, 0.5002], ["Sr", 0.4274, 0.6386, 0.8071], ["Sm", 0.5646, 0.9982, 0.2777], ["Sr", 0.799, 0.4798, 0.4592], ["Sm", 0.0728, 0.4275, 0.166], ["Sm", 0.5681, 0.8088, 0.5239], ["Sm", 0.5393, 0.2581, 0.4071], ["O", 0.7246, 0.9168, 0.9665], ["O", 0.7421, 0.7974, 0.6004], ["O", 0.5724, 0.1432, 0.1522], ["Sr", 0.3446, 0.9309, 0.1014], ["Sm", 0.2234, 0.4227, 0.6577], ["O", 0.9325, 0.3623, 0.5602], ["O", 0.4053, 0.5095, 0.4266], ["Sr", 0.8766, 0.8016, 0.9338], ["O", 0.4278, 0.6294, 0.0142], ["O", 0.4919, 0.276, 0.5781], ["O", 0.5419, 0.9257, 0.6427], ["O", 0.6597, 0.8763, 0.3741], ["Sm", 0.4298, 0.2475, 0.1338], ["Sr", 0.2527, 0.3872, 0.9445], ["O", 0.9813, 0.1303, 0.4381], ["O", 0.9087, 0.8954, 0.4699], ["O", 0.0913, 0.0892, 0.8814], ["Sr", 0.8336, 0.5645, 0.2061], ["O", 0.6151, 0.1069, 0.4196], ["O", 0.9015, 0.8912, 0.773], ["Sr", 0.9664, 0.0585, 0.7213], ["Sr", 0.4829, 0.3441, 0.7816], ["O", 0.5293, 0.6494, 0.5953], ["O", 0.3966, 0.9943, 0.2858], ["O", 0.3009, 0.138, 0.0895], ["O", 0.4432, 0.325, 0.9728]]}, "structure_after_r2scan": {"lattice_angstrom": [[12.445, -0.091, 0.036], [-0.091, 12.702, 0.007], [0.036, 0.007, 12.465]], "sites_fractional": [["O", 0.3059, 0.9378, 0.9178], ["Sm", 0.0268, 0.3003, 0.4241], ["Sm", 0.9338, 0.8009, 0.6222], ["O", 0.7003, 0.4651, 0.6263], ["O", 0.5799, 0.502, 0.8514], ["Sr", 0.7829, 0.2965, 0.666], ["O", 0.2822, 0.2795, 0.7604], ["Sm", 0.6254, 0.0402, 0.0066], ["Sr", 0.2516, 0.1293, 0.3005], ["O", 0.668, 0.5645, 0.0949], ["Sr", 0.5559, 0.541, 0.2948], ["O", 0.3409, 0.0315, 0.6968], ["Sr", 0.5659, 0.1017, 0.6513], ["O", 0.544, 0.0545, 0.8511], ["O", 0.8747, 0.6255, 0.8176], ["Sm", 0.2871, 0.4052, 0.3478], ["O", 0.9327, 0.7202, 0.2694], ["O", 0.7159, 0.6178, 0.3547], ["Sr", 0.0683, 0.6287, 0.4061], ["O", 0.1864, 0.531, 0.2729], ["Sr", 0.5975, 0.7596, 0.0253], ["Sm", 0.8089, 0.7603, 0.3953], ["O", 0.4108, 0.4535, 0.1774], ["O", 0.1435, 0.2922, 0.2719], ["Sr", 0.0742, 0.8059, 0.1706], ["O", 0.0534, 0.7845, 0.9828], ["O", 0.1302, 0.9765, 0.251], ["O", 0.8456, 0.33, 0.8338], ["Sr", 0.9697, 0.5223, 0.6676], ["Sr", 0.7083, 0.9164, 0.7636], ["Sm", 0.2892, 0.8659, 0.3439], ["Sr", 0.2945, 0.1209, 0.8714], ["O", 0.5376, 0.9217, 0.1038], ["O", 0.9493, 0.4339, 0.3154], ["O", 0.3919, 0.8148, 0.477], ["O", 0.5697, 0.7777, 0.8376], ["O", 0.1003, 0.3029, 0.0299], ["Sm", 0.2591, 0.9027, 0.5974], ["O", 0.9089, 0.6478, 0.5233], ["O", 0.3159, 0.7823, 0.7215], ["O", 0.108, 0.451, 0.7997], ["Sr", 0.021, 0.2871, 0.8609], ["Sm", 0.524, 0.4895, 0.0216], ["O", 0.1474, 0.5625, 0.5732], ["Sr", 0.6957, 0.6335, 0.7176], ["Sr", 0.3022, 0.1801, 0.5852], ["Sm", 0.0628, 0.9778, 0.4304], ["O", 0.1529, 0.8076, 0.4479], ["Sr", 0.3257, 0.6501, 0.5537], ["Sr", 0.0522, 0.5944, 0.9282], ["O", 0.0829, 0.931, 0.6376], ["Sm", 0.438, 0.9029, 0.7978], ["O", 0.2708, 0.7729, 0.1921], ["O", 0.625, 0.4055, 0.405], ["Sr", 0.7892, 0.0416, 0.4776], ["Sr", 0.1354, 0.8929, 0.8487], ["O", 0.9384, 0.5045, 0.0541], ["O", 0.3811, 0.4874, 0.6871], ["O", 0.767, 0.0938, 0.663], ["O", 0.393, 0.2606, 0.3127], ["Sr", 0.1055, 0.1281, 0.0809], ["Sm", 0.3009, 0.6036, 0.1433], ["O", 0.1847, 0.5278, 0.0428], ["Sr", 0.7899, 0.479, 0.9266], ["O", 0.2374, 0.0319, 0.4671], ["Sm", 0.5302, 0.475, 0.5621], ["O", 0.2003, 0.3231, 0.499], ["Sr", 0.4367, 0.6387, 0.8031], ["Sm", 0.5678, 0.9992, 0.2779], ["Sr", 0.8022, 0.4798, 0.4571], ["Sm", 0.0697, 0.4253, 0.1633], ["Sm", 0.5718, 0.8066, 0.5266], ["Sm", 0.542, 0.2554, 0.4084], ["O", 0.7332, 0.9106, 0.9725], ["O", 0.7469, 0.7942, 0.606], ["O", 0.5779, 0.1463, 0.1559], ["Sr", 0.3445, 0.938, 0.0982], ["Sm", 0.2168, 0.4223, 0.6558], ["O", 0.9334, 0.3649, 0.5661], ["O", 0.4085, 0.5148, 0.4292], ["Sr", 0.8733, 0.7897, 0.9313], ["O", 0.4312, 0.6332, 0.0094], ["O", 0.4936, 0.2748, 0.5833], ["O", 0.5474, 0.9245, 0.6458], ["O", 0.6651, 0.8766, 0.3746], ["Sm", 0.4316, 0.2459, 0.1306], ["Sr", 0.247, 0.3864, 0.938], ["O", 0.9713, 0.131, 0.4447], ["O", 0.9097, 0.8955, 0.4755], ["O", 0.0866, 0.0918, 0.881], ["Sr", 0.8353, 0.565, 0.2022], ["O", 0.6166, 0.1039, 0.4253], ["O", 0.9053, 0.888, 0.7781], ["Sr", 0.9626, 0.0556, 0.7236], ["Sr", 0.4755, 0.3456, 0.7821], ["O", 0.5306, 0.6479, 0.6052], ["O", 0.3959, 0.9979, 0.2831], ["O", 0.2996, 0.1357, 0.087], ["O", 0.4371, 0.3291, 0.9703]]}, "run_times": ["r²SCAN and HSE06 on the channel's crystal in our DFT code (4 atoms): 11 s on 16 vCPUs (Intel Xeon).", "melt, quench and vibrations of the glass with PET-MAD, 6 runs (99 atoms): 731 to 2,179 s each on 4 vCPUs (AMD EPYC, Intel Xeon).", "r²SCAN relaxation of the glass in our DFT code, 6 runs (99 atoms): 181 to 901 s each on 16 vCPUs (Intel Xeon).", "levels of the glass in our DFT code, once with HSE06 and twice with dielectric-dependent PBE0, 6 runs (99 atoms): 535 to 1,713 s each on 16 vCPUs (Intel Xeon).", "melt and quench of the insulator on the channel with PET-MAD, 10 runs (276 atoms): 466 to 3,354 s each on 16 vCPUs (AMD EPYC, Intel Xeon).", "r²SCAN relaxation of the stack in our DFT code, 10 runs (366 atoms): 627 to 1,033 s each on 16 vCPUs (Intel Xeon)."]}